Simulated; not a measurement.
{"formula": "NaLiPo", "space_group": "Pnma", "property": "refractive index and optical absorption", "method": {"name": "r²SCAN with spin–orbit coupling, by independent particles, with the shift that would give HSE06's gap without the coupling, and without excitons, local fields or phonons", "program": "dft", "known_error": "In our tests it missed 15 measured gaps of compounds of Tl, Pb or Bi by 0.4 eV on average, mostly too low, and eight refractive indices were 4% too high."}, "notes": ["Each transition is smeared by 0.1 eV, which limits how well an onset is placed.", "The remaining notes are on the crystal's structure and ground state.", "Nearly all the compounds of Po from which the hull is built are copies of like elements' compounds, so a missing competing phase is likelier than usual.", "Without spin–orbit coupling, the gap in r²SCAN+rVV10 of a compound of Pb, Bi or Po can be far wider than the real one, as it is in PbTe and Bi₂Te₃.", "With spin–orbit coupling a gap in r²SCAN+rVV10 is usually too narrow, so it needn't be nearer the real one than the gap without."], "caution": "Some of these results are doubtful; see the notes after them.", "values": {"refractive_index_at_long_wavelengths": 2.53, "electronic_permittivity": 6.38, "refractive_index_at_589_nm": 2.81, "refractive_index_at_589_nm_by_polarisation": {"along a": 2.8, "along b": 2.79, "along c": 2.83}, "birefringence_at_long_wavelengths": 0.017, "birefringence_at_589_nm": 0.042, "abbe_number": null, "onset_of_direct_absorption_at_1_per_μm_eV": 1.42, "onset_above_band_gap_eV": 0.15, "onset_of_direct_absorption_at_10_per_μm_eV": 2.84, "direct_absorption_at_589_nm_per_μm": 4.1, "efficiency_of_an_ideal_solar_cell_0.5_μm_thick_by_direct_absorption_percent": 29.2}, "structure": {"cell": {"a": 7.838, "b": 4.685, "c": 8.54}, "sites": [["Na", "4c", 0.0164, 0.25, 0.1855], ["Li", "4c", 0.1418, 0.25, 0.5701], ["Po", "4c", 0.272, 0.25, 0.8909]], "relaxed_in": "r²SCAN+rVV10", "starting_structure": "a guess, made by putting other elements into another crystal's structure, with its cell estimated from like compounds, by learned potentials and a fit to DFT's volumes"}, "ground_state": {"method": "r²SCAN+rVV10", "program": "dft", "energy_above_hull_meV_per_atom": 0, "magnetic_order": "none"}, "notes_on_the_results": {"notes": ["No transition is moved, since without the coupling the least direct gap is already 1.95 eV, as in HSE06. The coupling narrows r²SCAN's least direct gap by 0.67 eV, to 1.28 eV. It narrows r²SCAN's band gap by 0.67 eV, and the same change turns the 1.95 eV in HSE06 into 1.28 eV.", "The polarisations' onsets lie close together: their spread, from where one reaches 1 per μm to where all do, is 0.06 eV.", "Up to 8 eV, the mean ε₂, smoothed by 0.1 eV, has a peak of 10 at 4.7 eV.", "Light of 589 nm lies above the direct gap, so the index there is the real part of a complex one, which we haven't tested and which can change fast with the wavelength. The mean index rises by 0.2229 from 656 to 486 nm, for an Abbe number of 8.1, which doesn't count, since the crystal absorbs at or near those wavelengths.", "Sunlight (AM1.5G) offers 36.5 mA/cm² above the band gap of 1.28 eV, of which a film 500 nm thick on a mirror, with no reflection at its front, absorbs 32.4. With only the radiative loss of a perfect absorber with that gap, a film's efficiency would be 29.2%.", "Without the coupling, by the same functional and shift, absorption would reach 1 per μm at 2.07 eV, which is 0.12 eV above its band gap of 1.95 eV; the spread between polarisations would be 0.12 eV; at 589 nm the absorption would be 1.6 per μm and the index 2.80; a film's efficiency would be 20.6%."]}, "run_times": {"this_property": ["r²SCAN single point, 2 runs (12 atoms): 11 s (45 k-points) and 24 s (128 k-points) on 4 vCPUs (Intel Xeon).", "r²SCAN single point with band energies (12 atoms, 45 k-points, bands at 67 k-points): 16 s on 16 vCPUs (Intel Xeon).", "r²SCAN single point with band energies, 2 runs (12 atoms, 45 k-points): 18 s (bands at 4 k-points) and 21 s (bands at 7 k-points) on 4 vCPUs (Intel Xeon).", "HSE06 single point with band energies (12 atoms, 45 k-points, bands at 3 k-points): 54 s on 16 vCPUs (Intel Xeon).", "r²SCAN+SOC single point with band energies (12 atoms, 45 k-points, with a search for the band edges over many further k-points): 5.7 min on 16 vCPUs (Intel Xeon).", "r²SCAN+SOC single point with independent-particle optics (12 atoms, 72 k-points, 1,944-point k-mesh for the optics, 114 empty bands): 37 min on 32 vCPUs (Intel Xeon).", "r²SCAN single point with independent-particle optics (12 atoms, 72 k-points, 1,944-point k-mesh for the optics, 57 empty bands): 5.4 min on 16 vCPUs (Intel Xeon).", "r²SCAN single point with independent-particle optics (12 atoms, 54 k-points, 57 empty bands, k·p interpolation between the k-points): 7.4 min on 4 vCPUs (Intel Xeon).", "Together these used 24 vCPU-hours."]}}